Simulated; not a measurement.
{"formula": "SrLaBi2S6", "space_group": "P2_1/c", "property": "surface energy and band edges", "of": {"face": "(0 0 1)", "terminations": ["half a plane of Sr, with S at 0.63 Å beneath it as cut", "half a plane of Sr, with BiS at 0.46 Å beneath it as cut"]}, "method": {"name": "r²SCAN+rVV10 on a slab", "program": "dft"}, "notes": ["The cut leaves half of one plane on each side, and a face that ends in a whole plane can have very different values.", "The slab's two sides differ, so its energy and stress are their means, and any pair of numbers is in the order of the terminations.", "The slab is bare and stoichiometric. A learned potential (PET-OMat) chose its cut.", "The values leave out spin–orbit coupling.", "The remaining notes are on the crystal's structure and ground state.", "Without spin–orbit coupling, the gap in r²SCAN+rVV10 of a compound of Pb, Bi or Po can be far wider than the real one, as it is in PbTe and Bi₂Te₃.", "With spin–orbit coupling a gap in r²SCAN+rVV10 is usually too narrow, so it needn't be nearer the real one than the gap without."], "caution": "Some of these results are doubtful; see the notes after them.", "values": {"mean_surface_energy_J_per_m2": null, "ionisation_energy_eV": null, "electron_affinity_eV": null}, "structure": {"cell": {"a": 4.177, "b": 14.772, "c": 16.105, "beta": 92.93}, "sites": [["Sr", "4e", 0.2079, 0.2216, 0.328], ["La", "4e", 0.1857, 0.1254, 0.5914], ["Bi", "4e", 0.2531, 0.6284, 0.4704], ["Bi", "4e", 0.2805, 0.5158, 0.7009], ["S", "4e", 0.1561, 0.5428, 0.2008], ["S", "4e", 0.1864, 0.085, 0.9102], ["S", "4e", 0.2342, 0.1749, 0.1331], ["S", "4e", 0.2866, 0.7093, 0.0288], ["S", "4e", 0.2997, 0.6717, 0.7779], ["S", "4e", 0.3431, 0.0118, 0.4473]], "relaxed_in": "r²SCAN+rVV10", "starting_structure": "a guess, made by putting other elements into another crystal's structure, and relaxing or resizing it with learned potentials", "slab": {"atoms": 160, "thickness_A": 32.2, "surface_cell": {"a": 8.35, "b": 14.77, "gamma": 90.0}}}, "ground_state": {"method": "r²SCAN+rVV10", "program": "dft", "energy_above_hull_meV_per_atom": 0, "magnetic_order": "none"}, "notes_on_the_results": {"notes": ["As cut, the slab has an electric field inside, from a polar cut or from charge that passes between its sides, and it wasn't relaxed. Another termination of this face needn't have one. Such a field tilts a slab's levels, and makes its energy depend on its thickness. So its figures are unreliable, and none is given as a value.", "The cut breaks 7.3 Sr–S (3.05 to 3.22 Å), 4.9 Bi–S (2.77 to 3.10 Å) and 4.9 La–S (3.01 to 3.07 Å) bonds per nm², besides 1.6 Sr–S (3.67 to 3.79 Å) contacts, for the two new faces together.", "The remaining notes are on the crystal's structure and ground state.", "The ground state's band edges weren't searched for again with spin–orbit coupling, so its gap with that may be too wide."], "on_the_method": {"known_error": "None applies, since it gives no value."}}, "run_times": {"this_property": ["The learned potential PET-OMat, first guess at the structure, which DFT may not use (40 atoms): 15 s on 4 vCPUs (AMD EPYC).", "The learned potential PET-OMat, screening and relaxations of candidate slabs, 3 runs (at most 128 atoms): from 2.1 min (1 face) to 11 min (11 faces) on 16 vCPUs (AMD EPYC), summing to 15 min.", "r²SCAN+rVV10 single point, 21 runs: from 15 s (40 atoms, 42 k-points) to 9.8 min (80 atoms, 52 k-points, cell with vacuum) on 16 vCPUs, summing to 55 min.", "r²SCAN+rVV10 single point (160 atoms, 28 k-points, cell with vacuum): 16 min on 32 vCPUs (Intel Xeon).", "r²SCAN+rVV10 relaxation in a fixed cell, 8 runs (cell with vacuum): from 60 s (40 atoms, 12 k-points, 7 steps) to 4.3 min (80 atoms, 27 k-points, 7 steps) on 16 vCPUs, summing to 19 min.", "HSE06 single point with band energies (40 atoms, 6 k-points, bands at 4 k-points): 64 s on 32 vCPUs (Intel Xeon).", "r²SCAN+rVV10 single point with band energies, 2 runs: 15 s (40 atoms, 24 k-points, bands at 1 k-point) and 93 s (80 atoms, 14 k-points, bands at 16 k-points, cell with vacuum) on 16 vCPUs.", "HSE06 single point, 3 runs (40 atoms, cell with vacuum): from 96 s (10 k-points) to 6.7 min (4 k-points) on 16 vCPUs, summing to 14 min.", "Together these used 37 vCPU-hours.", "These runs were for 6 cuts of its faces together."]}}